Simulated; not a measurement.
{"formula": "ZrZnGa", "space_group": "P-6m2", "property": "optical response and colour of a metal", "method": {"name": "r²SCAN", "program": "dft", "known_error": "In our tests on 21 metals, its reflectance near 633 nm missed the measured one by 4 percentage points in the median, but by 19 to 28 in copper, TiN and AuAl₂, and in an earlier test by 38 in VN."}, "notes": ["The spectrum is that of independent particles, without local fields or spin–orbit coupling. The free electrons' damping isn't calculated, but taken as 0.1 eV. The transitions between bands are smeared by 0.1 eV, and their lifetimes, which would smooth peaks and dips, are left out.", "A reflectance is a flat surface's at normal incidence, and the colour is that of its mirror reflection in daylight. They and ε are means over polarisations. The film is free-standing and has that mean ε, and the sunlight is AM1.5G. The sphere is far smaller than the wavelength, and a value for a range is a mean over photon energy. The dip is the lowest clear local minimum from 390 to 750 nm, and its place is only rough.", "The lowest plasmon is taken as the first energy at which ε₁ rises through zero with an ε₂ under 2, or under 5 if that zero is sharp. The strongest peak of energy loss can lie far higher. Over 8 eV ε₁ often grazes zero, so the plasmon can be many eV wide, and another zero could have counted. Its energy hasn't been tested against measurement."], "caution": "The crystal's structure or ground state is in some doubt; see the notes after the results.", "values": {"unscreened_plasma_energy_of_free_electrons_eV": 3.94, "least_unscreened_plasma_energy_over_polarisations_eV": 3.02, "polarisation_of_plasmon_and_onset": "along c", "lowest_plasmon_eV": 15.86, "interband_onset_eV": null, "reflectance_percent": {"450 nm": 43, "550 nm": 48, "633 nm": 50, "650 nm": 50}, "permittivity_at_633_nm": {"ε1": 5.1, "ε2": 20}, "dip_in_reflectance": {"wavelength_nm": 430, "reflectance_percent": 43}, "interband_ε2": {"0.5 eV": 14, "0.75 eV": 19, "1 eV": 24, "1.25 eV": 25, "1.5 eV": 24, "2 eV": 19, "3 eV": 15, "5 eV": 13}, "colour_CIELAB": {"L*": 75, "a*": 1, "b*": 5, "C*": 5}, "sunlight_absorbed_by_an_opaque_piece_percent": 49, "daylight_through_a_10_nm_film_percent": 26, "width_of_hyperbolic_range_eV": 0.0, "absorption_of_a_small_sphere_in_water_um2_per_um3": {"400 to 700 nm": 12, "700 to 1350 nm": 4.9}, "mean_interband_ε2_from_800_to_2500_nm": 22}, "structure": {"cell": {"a": 4.254, "c": 3.266}, "sites": [["Zr", "1a", 0, 0, 0], ["Zn", "1d", "1/3", "2/3", 0.5], ["Ga", "1f", "2/3", "1/3", 0.5]], "relaxed_in": "r²SCAN", "starting_structure": "a calculated one from the Alexandria database"}, "ground_state": {"method": "r²SCAN", "program": "dft", "energy_above_hull_meV_per_atom": 11, "magnetic_order": "none"}, "notes_on_the_results": {"notes": ["The free electrons' plasma energy is 3.94 eV (3.0 across c and 5.3 along c). The plasmon is given for light polarised along c, where the crystal conducts best. That polarisation's ε₁ first rises through zero at 0.93 eV, but with an ε₂ of 21 that is too damped to count as a plasmon. The lowest zero that is sharp, or has little loss, is the plasmon at 15.86 eV.", "Up to 8 eV, the mean ε₂ of the transitions between bands has local peaks of 25 at 1.2 eV and 18 at 4.1 eV. For light polarised along c, the ε₂ of the transitions between bands is already over 1 at 0.3 eV, the lowest energy that is looked at, so no onset is given. A clear window, in which it stays under 1 just above the plasmon, is looked for only where the plasmon lies under 5 eV.", "At 633 nm, by axis, ε is 8.0 + 19i across c and −0.74 + 22i along c. Depending on the polarisation, it reflects 48% across c and 56% along c, a contrast of 8 points.", "The absorption of a small sphere of it in water has no strong, clear peak between 0.5 and 5 eV, but rises to 43 μm² per μm³ by 5 eV. The sphere's plasmon needs ε₁ near −3.5 and a small ε₂.", "From 1.88 eV to 2.40 eV, ε₁ is negative for one polarisation and positive for another, and that is the widest of several such stretches. But to count as hyperbolic it has to be larger in size than ε₂ in both, and no such range is 0.05 eV wide. Within that stretch it comes nearest at 2.16 eV, where ε is 6.6 + 18i across c and −1.6 + 18i along c.", "The remaining notes are on the crystal's structure and ground state.", "The crystal lies 11 meV per atom above another structure of this formula, one built by analogy with a form of NpZnGa, in space group Pnma."]}, "run_times": {"this_property": ["r²SCAN single point with independent-particle optics (3 atoms, 1,300 k-points, 41 bands, k·p interpolation between the k-points): 28 s on 4 vCPUs (AMD EPYC)."]}}